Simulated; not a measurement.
{"formula": "LiFeGe2O6", "space_group": "C2/c", "property": "Bader charges", "method": {"name": "r²SCAN+U (U = 2.5 eV on Fe), with Bader's analysis of the density", "program": "our DFT code", "known_error": "In our tests on over 100 crystals, our DFT code's and VASP's mean charges of an element differed by 0.01 e in the median, and by about 0.3 e at most, in perchlorates, where our DFT code's match a calculation with all the electrons."}, "notes": ["A Bader charge is not an oxidation state: in a salt it's usually smaller, and in an alloy it also counts how the atoms share the space.", "Our own script averages the atoms' charges, and gives any maximum of the density on a bond between two like atoms of a non-metal or metalloid to those atoms.", "The remaining notes are on the crystal's structure and ground state.", "In our tests on oxides, the gap in r²SCAN with a U missed measured ones by 0.5 eV on average, and was about as often too wide as too narrow.", "r²SCAN+U can choose the wrong magnetic order, or give one to a crystal that really has none."], "caution": "The crystal's structure or ground state is in some doubt; see the notes after the results.", "values": {"mean_charges_e": {"Li": 0.92, "Fe": 1.98, "Ge": 2.5, "O": -1.32}, "mean_basin_volumes_Å3": {"Li": 3.5, "Fe": 7.7, "Ge": 7.5, "O": 14.6}}, "structure": {"cell": {"a": 10.215, "b": 8.601, "c": 5.544, "beta": 110.65}, "sites": [["Li", "4e", 0, 0.2249, 0.25], ["Fe", "4e", 0, 0.5951, 0.25], ["Ge", "8f", 0.2131, 0.093, 0.7458], ["O", "8f", 0.1033, 0.4084, 0.1463], ["O", "8f", 0.1413, 0.0296, 0.4217], ["O", "8f", 0.1439, 0.2773, 0.714]], "relaxed_in": "r²SCAN+U (U = 2.5 eV on Fe)", "starting_structure": "a calculated one from the Materials Project"}, "ground_state": {"method": "r²SCAN+U", "program": "our DFT code", "energy_above_hull_meV_per_atom": 16, "magnetic_order": "antiferromagnetic"}, "notes_on_the_results": {"notes": ["The remaining notes are on the crystal's structure and ground state.", "Another structure of this formula, a measured one (COD 9013617) in space group P2_1/c, lies 9 meV per atom below the crystal."]}, "run_times": {"this_property": ["Our DFT code, r²SCAN+U single point with Bader charges (40 atoms, 90 k-points, spin-polarised): 95 s on 16 vCPUs (AMD EPYC)."]}}